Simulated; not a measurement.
{"compound": "Al2Ni(acac)4(OiPr)4", "formula": "C32H56Al2NiO12", "g_per_mol": 745.4, "ligands_with_charges_guessed_from_their_bond_lengths": {"acac": "CC(=O)C=C(C)[O-], bound by 2 O", "OiPr": "CC(C)[O-], bound by 1 O to 2 metal atoms"}, "crystal": "The start is a measured structure (at 293 K, Kessler et al., 2003, doi:10.1039/b206662a; COD 7012005). As it's used here, it's in Ccce and is made of molecules, with 2 C32H56Al2NiO12 in a primitive cell.", "method": "Plane-wave PAW DFT in VASP 6.6.1, at 520 eV, without spin–orbit coupling. rev-vdW-DF2 relaxed the crystal, with its cell and in its starting symmetry unless a mode at Γ proved clearly unstable, and the free molecule. r²SCAN-D4, r²SCAN+rVV10 and, in all but the dearest crystals, PBE0-D4 are single points on those structures. The compound is taken to stay this crystal and to evaporate whole: melting, other crystal forms, the loss of a ligand and decomposition weren't calculated, so a value doesn't show that it can be sublimed. Each molecule is in a cube that keeps it over 9 Å from its images, with a dipole correction. The crystal's k-mesh is 2×2×1 for its energies, in a primitive cell of 11.5×11.5×14.4 Å, and repeats over at least 10.5 Å for its relaxation. PBE0's exact exchange is cut off at 7 Å in both phases. No larger or smaller molecule was tried in the vapour. Every method shares rev-vdW-DF2's harmonic vibrations. The crystal has no thermal expansion or disorder, which overstates the entropy of sublimation and the pressure. The gas is ideal, with one conformer and any mirror image. Above its melting point the real pressure is the liquid's, which is lower. The vibrations come from finite differences, of 0.007 Å in the gas and 0.007 Å in the crystal, in a cell of 206 atoms at one k-point, with Phonopy and no dipole–dipole correction. Imaginary modes count as real, and none as under 8 cm⁻¹. By our own approximation, each group that can turn has a weak further spring, so that its entropy tends to a free rotor's and doesn't grow without limit.", "known_errors": ["In a check against measurements, rev-vdW-DF2 met our marks for enthalpies and temperatures, but missed our mark for changes between like compounds. They're mostly halides, carbonyls, cyclopentadienyls and β-diketonates, with no amide or alkoxide. Some vibrations, single points and gases' shapes were redone after its first scores.", "On 69 measured crystals the enthalpy's mean error was 13% in rev-vdW-DF2, 13% in r²SCAN-D4, 19% in r²SCAN+rVV10 and 11% in PBE0-D4, with biases of +8%, +3%, +17% and +3%. Part of that is the measurements', as two of one compound differ by 13% on average, in the 39 that have several. In rev-vdW-DF2 the change between 92 like pairs was off by 14 kJ/mol (81% of its mean size), with the right sign in 40 of the 53 changes of 10 kJ/mol or more.", "On 29, the kelvins at which a measured pressure is reached were off by 8%, 12%, 8% and 12%, in that order of methods, and the pressures by a mean 1.0, 1.6, 1.0 and 1.7 powers of ten. For the 16 metal-organics, hypothetical packings included, log10 of the calculated pressure over the measured one averaged +1.2, +1.9, +0.1 and +2.4, and 9 M(acac)3's entropies of sublimation were 12 to 20% too high, which r²SCAN+rVV10's high enthalpies offset.", "Hypothetical packings were off by 24% in 25 enthalpies and 15% in 6 temperatures, in rev-vdW-DF2. The worst temperature, ZrBr4's, was off by -44%.", "A second DFT program, our DFT code, repeated 44 early crystals' static energies on the same structures. It differed by a mean 1.5% in r²SCAN+rVV10, but was always lower in rev-vdW-DF2: by 4 to 7% for compounds with carbon, and by up to 18% for halides.", "In small crystals, 680 eV (six tested) or finer grids (five) moved the static energies by 0.6% at most. Another 3 Å on the least vacuum and the mesh's least repeat (eleven) moved them by up to 0.3%, or 2% in SbI3. A larger cell for the vibrations moved six crystals' entropies by up to 1.6%, and their lowest optical modes by up to 7%, but in 39 whose first cell had forces of over 0.04 eV/Å it moved the entropy by up to 6%, and in 17 of those a low mode by 10 to 58%. ", "For a random 30 early molecules of over 35 atoms, a longer search of the gas's shapes, from another seed, gained at most 0.6 kJ/mol (0.3% of the static energy). "], "spin": {"net_unpaired_electrons": "2", "about": "The lowest that was found in r²SCAN, for the molecule in its starting shape. It's held in both phases, with the crystal's molecules parallel. The others may differ in a metal's own spin, and so needn't be a ladder of couplings.", "others_in_kJ_per_mol_above_it": {"0": 142}}, "sublimation": [{"change": "Al2Ni(acac)4(OiPr)4, crystal → Al2Ni(acac)4(OiPr)4, gas", "static_energy_kJ_per_mol": {"rev-vdW-DF2": 192.9, "r²SCAN-D4": 164.7, "r²SCAN+rVV10": 192.8, "PBE0-D4": 162.3, "range": "30.6 kJ/mol, 17% of their mean size"}, "enthalpy_at_298_K_kJ_per_mol": {"rev-vdW-DF2": 190.6, "r²SCAN-D4": 162.4, "r²SCAN+rVV10": 190.6, "PBE0-D4": 160.1, "range": "30.5 kJ/mol, 17% of their mean size"}, "entropy_at_298_K_and_1_bar_J_per_mol_K": 319, "zero_point_change_kJ_per_mol": -4.4}], "vapour_pressure_over_the_crystal": {"°C": [25, 200, 250, 300], "log10_Pa": {"r²SCAN-D4": [-6.8, 3.7, 5.3, 6.7], "PBE0-D4": [-6.4, 3.9, 5.6, 6.9]}, "K_at_which_it_is_133_Pa_(1_Torr)": {"rev-vdW-DF2": 512, "r²SCAN-D4": 435, "r²SCAN+rVV10": 512, "PBE0-D4": 429, "range": "83 K, 18% of their mean size"}}, "parts_of_the_first_static_energy_kJ_per_mol": {"parting_the_rigid_molecules_in_rev-vdW-DF2": 200.9, "their_relaxing_in_the_gas_in_rev-vdW-DF2": -8.1, "the_D4_term_of_r²SCAN-D4": 126.8, "the_D4_term_of_PBE0-D4": 198.5}, "in_rev-vdW-DF2": {"mean_bonds_Å": {"measured": {"Al–O": 1.887, "Ni–O": 1.939}, "relaxed_crystal": {"Al–O": 1.897, "Ni–O": 1.941}, "gas": {"Al–O": 1.898, "Ni–O": 1.942}}, "crystal": {"density_g_per_cm3": 1.316, "short_contacts_between_molecules_Å": {"H···H": 2.14, "C···C": 3.36, "C···H": 2.81}, "lowest_optical_modes_at_Γ_cm-1": "14i 6 10 12 13 25 27 32 33 35 38 39", "space_group": "Ccce", "hall_symbol": "C 2 2 -1ac", "cell_Å_and_degrees": [15.062, 17.323, 14.418, 90.0, 90.0, 90.0], "fractional_sites": "Ni 0.5000 0.0000 0.0000; Al 0.5000 0.0000 0.2050; O 0.4285 0.9535 0.2990; O 0.5798 0.9142 0.2089; O 0.5618 0.0439 0.1057; C 0.5174 0.8442 0.3348; C 0.4447 0.8935 0.3490; C 0.5805 0.8563 0.2642; C 0.3799 0.8782 0.4262; C 0.6536 0.7988 0.2486; C 0.6344 0.1450 0.0172; C 0.7210 0.0555 0.1230; C 0.6336 0.0979 0.1066; H 0.5246 0.7935 0.3791; H 0.3115 0.8838 0.4000; H 0.3882 0.9226 0.4805; H 0.3893 0.8213 0.4582; H 0.7159 0.8295 0.2338; H 0.6373 0.7634 0.1873; H 0.6625 0.7599 0.3082; H 0.5717 0.1771 0.0089; H 0.6422 0.1075 0.9559; H 0.6897 0.1869 0.0182; H 0.7199 0.0258 0.1904; H 0.7779 0.0955 0.1217; H 0.7312 0.0119 0.0686; H 0.6217 0.1377 0.1656"}, "gas": {"Al2Ni(acac)4(OiPr)4": {"search": "The learned potential OrbMol-v2 relaxed 40 shaken starts, with any groups turned, and no other isomer tried. DFT relaxed the shape that it has in the crystal's start, and the potential's lowest. They ended within 0.3 kJ/mol.", "ligand_atoms_at_bonding_distance": "Ni has 4 O; Al has 6 O (×2)", "dipole_D": 0.0, "symmetry_within_0.3_Å": {"symmetry_number": 4, "is_chiral": true}, "lowest_modes_cm-1": "10i 13 15 21 22 24 25 31 36 44 47 49", "structure_Å": "Ni 0.000 0.000 0.000; Al -2.114 -1.414 1.501; Al 2.114 1.414 -1.501; O -3.655 -2.434 1.020; O -1.084 -3.027 1.601; O -2.503 -1.684 3.351; O -3.267 0.117 1.488; O 3.968 1.101 -1.835; O 1.673 0.516 -3.136; O 2.190 3.017 -2.536; O 2.678 2.394 0.048; O -0.601 -0.364 1.811; O -1.582 -1.096 -0.261; O 0.310 1.601 -1.054; O 1.872 -0.142 -0.495; C -2.797 -4.635 1.262; C -4.166 -0.022 3.680; C 3.851 0.147 -4.006; C 3.112 4.509 -0.936; C -3.819 -3.710 1.009; C -1.471 -4.245 1.529; C -3.373 -1.101 4.096; C -4.060 0.546 2.396; C 4.541 0.636 -2.889; C 2.445 0.096 -4.066; C 2.652 4.174 -2.217; C 3.085 3.603 0.141; C -5.211 -4.179 0.680; C -0.401 -5.283 1.741; C -3.490 -1.640 5.496; C -4.899 1.739 2.021; C 6.045 0.624 -2.853; C 1.756 -0.490 -5.271; C 2.655 5.195 -3.323; C 3.543 4.034 1.509; C 0.758 1.399 2.772; C 0.664 -0.907 3.806; C -1.039 -1.586 -2.573; C -3.375 -0.905 -1.882; C -1.717 2.682 -0.277; C -1.079 2.676 -2.725; C 1.997 -2.494 0.078; C 3.790 -0.863 0.800; C -0.103 0.170 3.040; C -2.098 -1.642 -1.478; C -0.572 2.704 -1.283; C 2.773 -1.232 -0.279; H -3.032 -5.698 1.223; H -4.872 0.412 4.387; H 4.425 -0.234 -4.850; H 3.479 5.520 -0.761; H -5.920 -3.745 1.401; H -5.300 -5.272 0.690; H -5.493 -3.798 -0.315; H 0.052 -5.136 2.734; H 0.400 -5.133 1.000; H -0.786 -6.308 1.662; H -2.512 -1.556 5.998; H -3.735 -2.713 5.452; H -4.249 -1.114 6.089; H -5.509 1.486 1.139; H -4.236 2.567 1.723; H -5.553 2.068 2.837; H 6.381 0.018 -1.996; H 6.413 1.648 -2.683; H 6.485 0.225 -3.776; H 1.090 0.270 -5.709; H 1.117 -1.327 -4.949; H 2.464 -0.840 -6.032; H 1.625 5.336 -3.686; H 3.243 4.809 -4.171; H 3.064 6.161 -3.003; H 4.366 3.379 1.836; H 2.719 3.893 2.226; H 3.875 5.080 1.533; H 0.177 2.184 2.265; H 1.616 1.147 2.128; H 1.140 1.809 3.722; H 0.029 -1.790 3.963; H 0.994 -0.525 4.786; H 1.555 -1.216 3.236; H -0.146 -2.163 -2.287; H -0.721 -0.549 -2.762; H -1.439 -2.009 -3.509; H -4.110 -0.939 -1.066; H -3.817 -1.363 -2.782; H -3.149 0.150 -2.104; H -1.336 2.753 0.753; H -2.295 1.748 -0.357; H -2.394 3.533 -0.456; H -0.234 2.666 -3.427; H -1.707 3.559 -2.930; H -1.685 1.772 -2.896; H 1.305 -2.773 -0.731; H 1.401 -2.346 0.992; H 2.694 -3.333 0.243; H 4.316 0.063 0.530; H 4.529 -1.671 0.927; H 3.280 -0.706 1.764; H -0.980 0.479 3.647; H -2.350 -2.706 -1.284; H 0.014 3.635 -1.132; H 3.316 -1.408 -1.232"}}}, "doubts": ["Some of these results are doubtful; see the notes after them."], "notes_on_the_results": {"doubts": ["Free Al2Ni(acac)4(OiPr)4 has 2 modes under 15 cm⁻¹ in size. Unless it's only a group's turning, such a mode swings too far in the harmonic model, and each may overstate the pressure two to four times."]}, "run_times": ["r²SCAN single point on a molecule, to choose its spin, in VASP, 2 runs (103 atoms): 763 to 1,526 s each on 32 vCPUs (AMD EPYC).", "rev-vdW-DF2 relaxation of a crystal and its cell in VASP (206 atoms): 3,692 s on 32 vCPUs (AMD EPYC).", "rev-vdW-DF2 force constants of a crystal by finite differences in VASP, 6 runs (206 atoms): 1,972 to 5,557 s each on 32 vCPUs (AMD EPYC, Intel Xeon).", "phonons and free energies from the force constants, in Phonopy (206 atoms): 11 s on 4 vCPUs (Intel Xeon).", "single points on a crystal, up to r²SCAN+rVV10, in VASP (206 atoms): 4,932 s on 32 vCPUs (AMD EPYC).", "single points on a crystal, up to PBE0, in VASP (206 atoms): 28,296 s on 32 vCPUs (AMD EPYC).", "rev-vdW-DF2 single point on a molecule in its crystal's shape, in VASP (103 atoms): 6,805 s on 32 vCPUs (AMD EPYC).", "a search of a molecule's shapes, with the learned potential OrbMol-v2 (103 atoms): 1,389 s on 8 vCPUs (AMD EPYC).", "rev-vdW-DF2 relaxation of a molecule in VASP, 2 runs (103 atoms): 4,836 to 5,839 s each on 32 vCPUs (AMD EPYC).", "rev-vdW-DF2 force constants of a molecule by finite differences in VASP, 9 runs (103 atoms): 4,006 to 6,321 s each on 32 vCPUs (AMD EPYC, Intel Xeon).", "single points on a molecule, up to r²SCAN+rVV10, in VASP (103 atoms): 13,856 s on 32 vCPUs (AMD EPYC).", "single points on a molecule, up to PBE0, in VASP (103 atoms): 19,189 s on 32 vCPUs (AMD EPYC)."]}